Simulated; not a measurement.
{"formula": "CaGa7", "space_group": "C2/m", "property": "optical response and colour of a metal", "method": {"name": "r²SCAN", "program": "dft", "known_error": "In our tests on 21 metals, its reflectance near 633 nm missed the measured one by 4 percentage points in the median, but by 19 to 28 in copper, TiN and AuAl₂, and in an earlier test by 38 in VN."}, "notes": ["The spectrum is that of independent particles, without local fields or spin–orbit coupling. The free electrons' damping isn't calculated, but taken as 0.1 eV. The transitions between bands are smeared by 0.1 eV, and their lifetimes, which would smooth peaks and dips, are left out.", "A reflectance is a flat surface's at normal incidence, and the colour is that of its mirror reflection in daylight. They and ε are means over polarisations. The film is free-standing and has that mean ε, and the sunlight is AM1.5G. The sphere is far smaller than the wavelength, and a value for a range is a mean over photon energy.", "The lowest plasmon is taken as the first energy at which ε₁ rises through zero with an ε₂ under 2, or under 5 if that zero is sharp. The strongest peak of energy loss can lie far higher. Over 8 eV ε₁ often grazes zero, so the plasmon can be many eV wide, and another zero could have counted. Its energy hasn't been tested against measurement."], "structure": {"cell": {"a": 11.462, "b": 6.875, "c": 4.093, "beta": 98.43}, "sites": [["Ca", "2a", 0, 0, 0], ["Ga", "2b", 0, 0.5, 0], ["Ga", "4i", 0.2544, 0, 0.8124], ["Ga", "8j", 0.1239, 0.301, 0.5951]], "relaxed_in": "r²SCAN", "starting_structure": "a calculated one from the Alexandria database"}, "values": {"unscreened_plasma_energy_of_free_electrons_eV": 5.94, "least_unscreened_plasma_energy_over_polarisations_eV": 5.08, "polarisation_of_plasmon_and_onset": "in the direction in which the crystal conducts best", "lowest_plasmon_eV": 13.13, "interband_onset_eV": null, "reflectance_percent": {"450 nm": 76, "550 nm": 76, "633 nm": 74, "650 nm": 73}, "permittivity_at_633_nm": {"ε1": -18, "ε2": 45}, "interband_ε2": {"0.5 eV": 105, "0.75 eV": 77, "1 eV": 58, "1.25 eV": 47, "1.5 eV": 47, "2 eV": 43, "3 eV": 16, "5 eV": 3.7}, "plasmonic_quality_−ε1/ε2_at_633_nm": 0.41, "colour_CIELAB": {"L*": 90, "a*": -1, "b*": 0, "C*": 1}, "sunlight_absorbed_by_an_opaque_piece_percent": 26, "daylight_through_a_10_nm_film_percent": 9, "width_of_hyperbolic_range_eV": 0.0, "absorption_of_a_small_sphere_in_water_um2_per_um3": {"400 to 700 nm": 6.7, "700 to 1350 nm": 2.6}, "mean_interband_ε2_from_800_to_2500_nm": 63}, "ground_state": {"method": "r²SCAN", "program": "dft", "energy_above_hull_meV_per_atom": 142, "magnetic_order": "none"}, "notes_on_the_results": {"notes": ["The free electrons' plasma energy is 5.94 eV (7.2 at 31° from a, 5.2 along b and 5.1 at 23° from c). The plasmon is given for light polarised in the direction in which the crystal conducts best. With the transitions between bands, the lowest plasmon lies at 13.13 eV, where that polarisation's ε₁ rises through zero and ε₂, with the free electrons' part, is 0.11.", "For light polarised in the direction in which the crystal conducts best, the ε₂ of the transitions between bands is already over 1 at 0.3 eV, the lowest energy that is looked at, so no onset is given. A clear window, in which it stays under 1 just above the plasmon, is looked for only where the plasmon lies under 5 eV.", "At 633 nm, by axis, ε is −39 + 33i at 27° from a, −8.7 + 57i at 19° from c and −7.8 + 44i along b. Depending on the polarisation, the reflectance runs from 68 to 83%, a contrast of 14 points by the unrounded values.", "The absorption of a small sphere of it in water has no strong, clear peak between 0.5 and 5 eV, but rises to 54 μm² per μm³ by 5 eV. The sphere's plasmon needs ε₁ near −3.5 and a small ε₂.", "From 0.97 eV to 1.87 eV, ε₁ is negative for one polarisation and positive for another. But to count as hyperbolic it has to be larger in size than ε₂ in both, and no such range is 0.05 eV wide. Within that stretch it comes nearest at 1.44 eV, where ε is −43 + 55i at 28° from a and 15 + 42i at 20° from c."]}, "run_times": {"this_property": ["r²SCAN single point with independent-particle optics (8 atoms, 384 k-points, 192-point k-mesh for the optics, 104 bands, k·p interpolation between the k-points): 48 s on 4 vCPUs (AMD EPYC)."]}}